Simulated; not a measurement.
{"formula": "Rb3ZnMn2F9", "space_group": "P-3m1", "property": "effective masses", "method": {"name": "r²SCAN+U without spin–orbit coupling or phonons, as the bare bands' conductivity masses, averaged over each edge's carriers at 300 K", "program": "The DFT code and BoltzTraP2 26.3.1"}, "notes": ["A carrier's mass is the harmonic mean over directions.", "The distance to the next band is the least at one k-point, among the states within 0.1 eV of the edge.", "The moments are held in their order, which a real crystal may have lost at 300 K. Another order, even of nearly the same energy, can halve or double a heavy mass.", "Values are capped at 50 mₑ. A heavier mass is only rough, and the interpolation's noise can make it far too light.", "These masses can depend strongly on the U, and with the same U two codes differed by a quarter in one of our tests. Real carriers in such a crystal may hop as small polarons, which are left out.", "The remaining notes are on the crystal's structure and ground state.", "In our tests on five chlorides and bromides, the gap in r²SCAN with a U was up to 1.5 eV too narrow. We have tested no fluoride, whose gap may be several eV too narrow.", "r²SCAN+U can choose the wrong magnetic order, or give one to a crystal that really has none."], "caution": "Some of these results are doubtful; see the notes after them.", "structure": {"cell": {"a": 5.932, "c": 7.269}, "sites": [["Rb", "1a", 0, 0, 0], ["Rb", "2d", "1/3", "2/3", 0.3339], ["Zn", "1b", 0, 0, 0.5], ["Mn", "2d", "1/3", "2/3", 0.8287], ["F", "3e", 0.5, 0, 0], ["F", "6i", 0.1631, 0.8369, 0.662]], "relaxed_in": "r²SCAN+U (U = 1.7 eV on Mn)", "starting_structure": "a calculated one from the Alexandria database"}, "values": {"electron_mass_mₑ": 0.49, "electron_masses_by_direction_mₑ": {"in the ab plane": 0.49, "along c": 0.51}, "electron_density_of_states_mass_mₑ": 0.49, "effective_density_of_conduction_states_at_300_K_per_cm3": 8.6e+18, "conduction_bottom_at": "Γ", "distance_to_the_next_conduction_band_of_its_spin_eV": 1.49, "hole_mass_mₑ": 22, "hole_masses_by_direction_mₑ": {"in the ab plane": 16, "along c": "over 50"}, "hole_density_of_states_mass_mₑ": 31, "effective_density_of_valence_states_at_300_K_per_cm3": 4.3e+21, "valence_top_at": "L", "distance_to_the_next_valence_band_of_its_spin_eV": 0.0}, "ground_state": {"method": "r²SCAN+U", "program": "dft", "energy_above_hull_meV_per_atom": 0, "magnetic_order": "antiferromagnetic"}, "notes_on_the_results": {"notes": ["Holes, whose edge lies at L: 15.5 mₑ in the ab plane and 110 along c, with a harmonic mean of 21.8. Their density-of-states mass, with all bands and valleys, is 30.7 mₑ. At the edge's own wavevector, the next band of its spin lies 0.33 eV lower. Among the states within 0.1 eV of the edge, that vertical distance falls to zero."], "on_the_method": {"known_error": "We have no test on magnets or on bands as narrow as its holes', whose masses depend strongly on the functional and the U, and whose real carriers often hop as small polarons."}}, "run_times": {"this_property": ["r²SCAN+U single point with band energies, 5 runs (15 atoms, 240 k-points, spin-polarised): from 20 s (bands at 38 k-points) to 1.7 min (bands at 320 k-points) on 16 vCPUs (Intel Xeon), summing to 3.6 min.", "BoltzTraP2, band interpolation and Boltzmann transport (15 atoms, 6 bands, 238 irreducible k-points): 3 s on 4 vCPUs (AMD EPYC).", "Together these used 58 vCPU-minutes."]}}